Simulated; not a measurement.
{"formula": "PN2H", "space_group": "P2_12_12_1", "property": "electric field gradients and quadrupole couplings", "method": {"name": "r²SCAN", "program": "dft", "known_error": "In our tests on 74 crystals, 83 quadrupole couplings of various elements lay typically 10% from the measured ones, and within 25% four times in five, though small ones can be far off."}, "notes": ["The gradients are for atoms at rest. Vzz is the tensor's principal value of largest size. A coupling is the size of eQVzz/h, for the isotope's tabulated quadrupole moment Q (Stone, IAEA, INDC(NDS)-0833, 2021). A site's number counts its element's sites in the structure's order.", "Our tests had no ²H, and no ¹⁴N in a molecule. Where water or a CH₃, NH₃ or NH₄ group turns, a measured coupling is an average, and can be far smaller.", "The remaining notes are on the crystal's structure and ground state.", "The gap in r²SCAN is typically 20 to 30% too narrow, by our tests."], "structure": {"cell": {"a": 4.682, "b": 4.697, "c": 7.045}, "sites": [["P", "4a", 0.0191, 0.2395, 0.3849], ["N", "4a", 0.1473, 0.4827, 0.2359], ["N", "4a", 0.2134, 0.8986, 0.9894], ["H", "4a", 0.1467, 0.5492, 0.6944]], "relaxed_in": "r²SCAN", "starting_structure": "a calculated one from the Materials Project"}, "values": {"sites": {"P": {"Vzz_1e21_V_per_m2": -3.61, "asymmetry": 0.74}, "N1": {"Vzz_1e21_V_per_m2": -8.73, "asymmetry": 0.05, "Vzz_axis": "at 87° to the line to its nearest atom, an H", "isotope": "14N", "quadrupole_coupling_size_MHz": 4.32, "highest_NQR_line_MHz": 3.29}, "N2": {"Vzz_1e21_V_per_m2": 5.68, "asymmetry": 0.35, "Vzz_axis": "at 25° to its shortest bond (to P)", "isotope": "14N", "quadrupole_coupling_size_MHz": 2.81, "highest_NQR_line_MHz": 2.35}, "H": {"Vzz_1e21_V_per_m2": 3.34, "asymmetry": 0.2, "isotope": "2H", "quadrupole_coupling_size_MHz": 0.231, "highest_NQR_line_MHz": 0.185}}}, "ground_state": {"method": "r²SCAN", "program": "dft", "energy_above_hull_meV_per_atom": 0, "magnetic_order": "none"}, "notes_on_the_results": {"notes": ["By Löwdin's projections, N1's p orbital along the axis of Vzz holds 1.78 electrons, and the two across it 1.36 each on average; N2's p orbital along the axis of Vzz holds 1.29 electrons, and the two across it 1.63 each on average. These counts move charge from anions to cations, so they compare only between sites with like neighbours, and to about 0.03 electron. In our tests such counts followed large changes of a gradient, but not always those of about 10%."]}, "run_times": {"this_property": ["r²SCAN single point with electric field gradients (16 atoms, 240 k-points): 10 s on 4 vCPUs (AMD EPYC).", "r²SCAN single point (16 atoms, 240 k-points): 16 s on 4 vCPUs (AMD EPYC).", "Together these used 1.7 vCPU-minutes."]}}